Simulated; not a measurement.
{"property": "binding energies and charge levels of a defect pair", "host": "crystalline InGaZnO₄, with Ga and Zn ordered in rows", "formula": "InGaZnO4", "space_group": "P2/m", "defect": "Mg on a site of Zn next to a vacancy of O", "symbol": "Mg_Zn–v_O", "method": "The defects' values and the gaps are calculated by DFT, and not measured. The main ones are the hybrid HSE06's, with PBE0's and r²SCAN's beside them where those were obtained. The program is the DFT code, a plane-wave PAW code, at 420 eV, with one mean-value k-point in each supercell. In every functional the cell is held at r²SCAN's lattice, and the host's sites and the distances between them are r²SCAN's. At each charge r²SCAN relaxed many starts in the small cell (sites, bonds made or broken, spins and random moves), and the best of those in the main cell. HSE06 then relaxed the best few at the charges that might be stable, with further starts where a carrier might settle on one atom. PBE0, whose gap is wider, relaxed HSE06's lowest states again. Charged cells have Kumagai and Oba's correction (Phys. Rev. B 89, 195205), by our own code, with the static permittivity. Band edges are the perfect crystal's in the same functional, a hybrid's from a coarse mesh plus r²SCAN's change to a fine one, and they aren't shifted to the measured gap. As a check of the size, r²SCAN's lowest structures were relaxed again in the large cell. There is no spin–orbit coupling, dispersion term or vibrational energy. Each run's spin is collinear and fixed. Open shells with no net spin were tried only on dangling bonds in a covalent crystal, or where some moments had turned over by themselves. Holes on separate anions were mostly tried only with parallel spins, so their net spin is undecided.", "known_error": "Against 60 measured levels of pairs, most of them in Si and none a deep one in an oxide, this method's HSE06 missed by 0.09 eV on average and by at most 0.42, so close levels or spins may be in the wrong order, and 14 of the 60 came out metastable or at or beyond a band's edge. Against 18 measured binding energies HSE06 missed by 0.21 eV on average and by at most 0.74, nearly always binding too strongly. Other functionals' values weren't checked against measurements. Levels in wide-gap oxides and nitrides are probably less sure, since they move with the share of exact exchange. The large cell moved about 95% of r²SCAN's levels and bindings by 0.09 eV or less, though it tends to move a layered host's further. Searching 61 defects again, with three times the random moves, found a lower state in HSE06 for 5 of them, by 0.2 to 0.5 eV, and at 7 of 183 stable charges.", "definitions": "The two parts are nearest neighbours of their kinds of site, and an interstitial lies beside its partner or on an atom beside it. A binding energy is the separate parts' energy less the pair's, so it's positive where they attract. At a fixed charge the parts share it in the cheapest way that their counted states allow, which may leave a hole (h⁺) or an electron (e⁻) to the crystal. At a given Fermi level each has its own stable charge, and electrons come and go at that level. A neutral defect is the lowest of its neutral state and its charged ones with their carriers given to the crystal, at the band's edge or self-trapped. Each charge has the lowest sites, shape and spin that were found for it, so a level may join states on unlike sites. Levels are thermodynamic. Stable charges, structures and unlabelled values are HSE06's. A level at or just beyond an edge is of a localised state, and may lie inside the real gap, above all where HSE06's is too narrow. Another functional's values are for the same charges, from its own valence band, and may lie outside its own gap. They're left out where no such state was obtained in it, or its lowest isn't counted. A state isn't counted if a carrier has over 30% of its weight spread on the far half of the atoms, so shallow, hydrogen-like levels are missing, and such a donor or acceptor shows as charged across the gap. Nor is one in which the host breaks down at an extreme charge, by joining its anions with more holes than the parts bring or by further atoms leaving their sites, though most that have a milder charge's shape do count, as do most pairs with v_O at +2. Such states weren't searched in full. A state's energy is its cell's less the perfect cell's, with its electrons exchanged at the valence band's top and no reservoir for its atoms. Its nearest atoms are in Å from its middle. An atom's moment is the spin in its share of the cell, which can be a neighbour's dangling bond's. A small v is a vacancy.", "notes_with_values_in_HSE06_unless_they_name_another_method": [], "band_gap_eV": {"HSE06": 2.98, "PBE0": 3.68, "r2SCAN": 1.78}, "binding_energies": {"at_fixed_charge": [{"reaction": "Mg_Zn(0) + v_O(+2) → Mg_Zn–v_O(+2)", "binding_eV": {"HSE06": -0.38, "PBE0": -0.38, "r2SCAN": -0.35, "r2SCAN_in_the_large_cell": -0.34}}, {"reaction": "Mg_Zn(0) + v_O(0) → Mg_Zn–v_O(0)", "binding_eV": {"HSE06": -0.42, "PBE0": -0.41, "r2SCAN": -0.44, "r2SCAN_in_the_large_cell": -0.44}}], "by_fermi_level_in_HSE06": [{"fermi_level": "the valence band's top", "reaction": "Mg_Zn(0) + v_O(+2) → Mg_Zn–v_O(+2)", "binding_eV": {"HSE06": -0.38}}, {"fermi_level": "mid-gap", "reaction": "Mg_Zn(0) + v_O(+2) → Mg_Zn–v_O(+2)", "binding_eV": {"HSE06": -0.38}}, {"fermi_level": "the conduction band's bottom", "reaction": "Mg_Zn(0) + v_O(0) → Mg_Zn–v_O(0)", "binding_eV": {"HSE06": -0.42}}], "between_neutral_defects_in_HSE06": {"binding_eV": {"HSE06": -0.42}, "with_their_carriers_in_the_crystal": []}}, "stable_charges_in_HSE06": [2, 0], "charge_transition_levels": [{"transition": "(+2/0)", "above_valence_band_eV": {"HSE06": 2.55, "PBE0": 2.93, "r2SCAN": 1.54, "r2SCAN_in_the_large_cell": 1.51}, "below_conduction_band_in_HSE06_eV": 0.44}], "levels_of_metastable_charges_between": [{"transition": "(+2/+1)", "above_valence_band_eV": {"HSE06": 2.59, "r2SCAN": 1.6}, "below_conduction_band_in_HSE06_eV": 0.39}, {"transition": "(+1/0)", "above_valence_band_eV": {"HSE06": 2.5, "r2SCAN": 1.48}, "below_conduction_band_in_HSE06_eV": 0.48}], "parts_alone": {"Mg_Zn": {"stable_charges_in_HSE06": [0], "charge_transition_levels": []}, "v_O": {"stable_charges_in_HSE06": [2, 0], "charge_transition_levels": [{"transition": "(+2/0)", "above_valence_band_eV": {"HSE06": 2.53, "PBE0": 2.91, "r2SCAN": 1.49, "r2SCAN_in_the_large_cell": 1.46}, "below_conduction_band_in_HSE06_eV": 0.46}], "levels_of_metastable_charges_between": [{"transition": "(+2/+1)", "above_valence_band_eV": {"HSE06": 2.71, "PBE0": 3.1, "r2SCAN": 1.68, "r2SCAN_in_the_large_cell": 1.62}, "below_conduction_band_in_HSE06_eV": 0.27}, {"transition": "(+1/0)", "above_valence_band_eV": {"HSE06": 2.34, "PBE0": 2.72, "r2SCAN": 1.31, "r2SCAN_in_the_large_cell": 1.3}, "below_conduction_band_in_HSE06_eV": 0.64}]}}, "states": [{"method": "HSE06", "charge": 2, "stable_for_fermi_levels_eV": [0.0, 2.55], "net_spin_μB": 0, "structure": "One Mg lies 0.33 Å from a 5-fold site of Zn, with 4 O at 1.90 to 1.98 Å. A 4-fold site of O is empty, 2.31 Å from the Mg.", "energy_eV": {"HSE06": 1956.394}, "of_which_Kumagai_Oba_correction_eV": 0.366, "nearest_atoms": ["Mg 0.02 0.01 1.16", "O 0.08 1.85 0.70", "O 1.64 -0.86 0.66", "O -1.65 -0.96 0.96", "O 0.12 0.07 3.14", "In 1.81 -1.03 -2.08", "In 0.01 2.10 -2.13", "In -1.79 -1.04 -2.35", "O 1.54 0.89 -2.94", "O 0.03 -1.81 -3.14", "O -1.55 0.93 -3.15"], "next_state_found": {"method": "HSE06", "higher_by_eV": {"HSE06": 0.28}, "net_spin_μB": 0, "structure": "One Mg lies on a 5-fold site of Zn, with 4 O at 1.92 to 2.09 Å. A 4-fold site of O is empty, 2.25 Å from the Mg."}}, {"method": "HSE06", "charge": 1, "stable_for_fermi_levels_eV": null, "net_spin_μB": 1, "structure": "One Mg lies on a 5-fold site of Zn, with 4 O at 1.91 to 2.03 Å. A 4-fold site of O is empty, 2.27 Å from the Mg. Its largest moments, in μB, are 0.16 on In, 0.14 on In and 0.13 on In.", "energy_eV": {"HSE06": 1958.984}, "of_which_Kumagai_Oba_correction_eV": 0.074}, {"method": "HSE06", "charge": 0, "stable_for_fermi_levels_eV": [2.55, 2.98], "net_spin_μB": 0, "structure": "One Mg lies on a 5-fold site of Zn, with 4 O at 1.96 to 2.17 Å. A 4-fold site of O is empty, 1.95 Å from the Mg.", "energy_eV": {"HSE06": 1961.486}, "of_which_Kumagai_Oba_correction_eV": 0, "nearest_atoms": ["Mg -0.03 -0.96 -0.17", "Ga 1.39 1.81 -0.17", "Zn -1.42 1.82 -0.21", "O 1.67 -1.89 0.17", "O -1.73 -1.96 0.04", "O -0.05 -0.97 -2.16", "O 0.04 -0.84 1.99", "Ga 0.00 0.95 2.56", "O 1.52 1.83 2.07", "O -1.54 1.89 2.09", "O 1.64 1.90 -2.14"], "next_state_found": {"method": "HSE06", "higher_by_eV": {"HSE06": 0.03}, "net_spin_μB": 0, "structure": "One Mg lies on a 5-fold site of Zn, with 4 O at 1.93 to 2.09 Å. A 4-fold site of O is empty, 2.19 Å from the Mg."}}], "search": {"charges_tried": [-2, -1, 0, 1, 2], "r2SCAN_relaxations_in_the_small_cell": 208, "r2SCAN_relaxations_in_the_main_cell": 21, "HSE06_relaxations": 7}, "host_crystal": {"lattice": "relaxed in r²SCAN", "primitive_cell_Å": ["6.6339 0.0247 0.0277", "-1.6478 2.8541 0.0000", "1.6985 0.9806 8.6079"], "atoms_Å": ["Ga 1.6543 2.8578 0.0470", "In 1.6927 2.8800 5.5759", "Ga 0.0327 1.9216 2.4968", "O 1.6350 2.8467 2.2002", "O 0.0520 1.9327 0.3436", "O 6.6606 1.9428 4.4664", "O 5.0066 0.9878 6.7130", "Zn 1.6929 0.9774 8.5639", "In 5.0097 2.8923 5.5897", "Zn 3.3403 1.9285 2.5878", "O 5.0529 2.9173 2.3209", "O 3.2680 1.8868 0.2505", "O 3.3670 1.9440 4.5695", "O 1.6662 0.9620 6.5822"], "static_permittivity_in_r2SCAN_xx_yy_zz": [9.2, 9.1, 17.2], "supercells": {"small": {"atoms": 84, "nearest_image_Å": 9.9}, "main": {"atoms": 168, "nearest_image_Å": 13.2, "matrix": [[-2, -3, 1], [0, 3, -1], [-1, -3, -1]], "k_point": [0.147, 0.187, -0.292]}, "large": {"atoms": 336, "nearest_image_Å": 17.3}}}, "run_times": ["search of many r²SCAN relaxations, four at a time, in the small cell, 9 runs (83 to 84 atoms): 586 to 1,456 s each on 16 vCPUs (AMD EPYC).", "r²SCAN relaxation, in the main cell, 25 runs: 64 to 281 s each on 8 vCPUs (AMD EPYC, Intel Xeon).", "HSE06 band edges, in the primitive cell (14 atoms): 20 s on 32 vCPUs (AMD EPYC).", "r²SCAN band edges, in the primitive cell, 2 runs (14 atoms): 8 to 75 s each on 32 vCPUs (AMD EPYC).", "HSE06 relaxation, in the main cell, 8 runs: 7 to 13 s each on one H100.", "r²SCAN relaxation, in the large cell: 64 s on 32 vCPUs (AMD EPYC).", "r²SCAN relaxation, in the large cell, 2 runs: 8 s each on one H100.", "PBE0 relaxation, in the main cell, 3 runs: 7 s each on one H100.", "PBE0 band edges, in the primitive cell (14 atoms): 19 s on 32 vCPUs (AMD EPYC)."]}